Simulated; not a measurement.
{"formula": "VF3·2H2O", "space_group": "P2_1/c", "property": "a calculation that gave no result", "of": {"calculation": "magnetocrystalline anisotropy", "settings": {"functional": "r2SCAN", "self-consistent": false}}, "method": {"name": "magnetocrystalline anisotropy, for the crystal as relaxed in r²SCAN+U+rVV10 (U = 1 eV on V)", "program": "dft"}, "notes": ["The remaining notes are on the crystal's structure and ground state.", "In our tests on five chlorides and bromides, the gap in r²SCAN with a U was up to 1.5 eV too narrow. We have tested no fluoride, whose gap may be several eV too narrow.", "r²SCAN+U+rVV10 can choose the wrong magnetic order, or give one to a crystal that really has none."], "structure": {"cell": {"a": 5.398, "b": 9.81, "c": 7.161, "beta": 107.98}, "sites": [["V", "2a", 0, 0, 0], ["V", "2d", 0.5, 0, 0.5], ["O", "4e", 0.1265, 0.1634, 0.875], ["O", "4e", 0.2464, 0.6293, 0.0699], ["H", "4e", 0.2238, 0.148, 0.7812], ["H", "4e", 0.2265, 0.2318, 0.9684], ["H", "4e", 0.2464, 0.7241, 0.0246], ["H", "4e", 0.2485, 0.6326, 0.2075], ["F", "4e", 0.244, 0.6183, 0.4401], ["F", "4e", 0.2445, 0.0478, 0.2512], ["F", "4e", 0.3854, 0.1483, 0.6231]], "relaxed_in": "r²SCAN+U+rVV10 (U = 1 eV on V)", "starting_structure": "a measured one from the Crystallography Open Database"}, "ground_state": {"method": "r²SCAN+U+rVV10", "program": "dft", "energy_above_hull_meV_per_atom": 0, "magnetic_order": "antiferromagnetic"}, "notes_on_the_results": {"notes": ["The anisotropy is not settled, since the spins' response to spin–orbit coupling comes out unstable. An unstable response may be the method's fault, or the calculated collinear order may be no minimum.", "The remaining notes are on the crystal's structure and ground state.", "Its volume ends 5% smaller than in the measured structure from which it began. The calculation leaves out thermal and zero-point expansion."]}, "run_times": {"this_calculation": ["r²SCAN single point with force-theorem magnetic anisotropy, stopped by an error, 3 runs (40 atoms, 45 k-points, spin-polarised): 1.7 to 2.3 min each on 16 vCPUs (AMD EPYC), summing to 5.8 min."]}}